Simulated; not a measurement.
{"formula": "Sr2AgAuAs2", "space_group": "P-6m2", "property": "band gap", "method": {"name": "HSE06, without phonons or spin–orbit coupling, but for the values that name the coupling", "program": "dft", "known_error": "In our tests HSE06 closed several narrow gaps, of up to 0.3 eV, and an optical one of 0.75 eV. A zero can also be false where the real crystal has a lower symmetry."}, "values": {"band_gap_eV": 0.0, "band_gap_with_spin_orbit_eV": 0.0}, "structure": {"cell": {"a": 4.493, "c": 8.368}, "sites": [["Sr", "2g", 0, 0, 0.2505], ["Ag", "1c", "1/3", "2/3", 0], ["Au", "1f", "2/3", "1/3", 0.5], ["As", "1d", "1/3", "2/3", 0.5], ["As", "1e", "2/3", "1/3", 0]], "relaxed_in": "r²SCAN+rVV10", "starting_structure": "a calculated one from the Open Quantum Materials Database"}, "ground_state": {"method": "r²SCAN+rVV10", "program": "dft", "energy_above_hull_meV_per_atom": 1, "band_gap_eV": 0.0, "band_gap_with_spin_orbit_eV": 0.0, "magnetic_order": "none"}, "notes_on_the_results": {"notes": ["The valence and conduction bands overlap, by at least 0.30 eV.", "When HSE06 is made self-consistent with spin–orbit coupling, any gap is still under 0.05 eV."]}, "run_times": {"this_property": ["HSE06 single point with band energies (6 atoms, 144 k-points, bands at 2 k-points): 24 s on 16 vCPUs (AMD EPYC).", "HSE06+SOC single point (6 atoms, 144 k-points): 1.7 min on 16 vCPUs (AMD EPYC).", "Together these used 34 vCPU-minutes."]}}